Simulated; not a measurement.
{"formula": "Na4TbY3S8", "space_group": "R-3m", "property": "relaxed structure and formation energy", "method": {"name": "r²SCAN", "program": "our DFT code", "known_error": "On compounds of trivalent lanthanides with 4f in the core in our tests, it missed measured volumes by 1.5% and five formation enthalpies by 0.1 eV per atom on average. Its competing phases and elements may have used any of our builds. Put on one zero, their energies agreed within 0.13 meV per atom in nine of ten, but about one magnetic run in fifty ended in another state."}, "notes": ["A learned potential took the relaxation's first steps, and DFT finished it. No distortion of lower symmetry was looked for, except any that an order of spins or orbitals brings, so the crystal may be unstable against one.", "The hull is built from a list of measured and predicted phases of these elements, in the same method. Most of those were relaxed by a learned potential and then loosely by DFT, which in a few left the potential's cell as it was.", "A label such as Na1 counts that element's sites, in the structure's order.", "The formation energy is relative to bcc Na, hcp Tb (taken without spin, though weak 5d moments would lower that metal by about 20 meV per atom in r²SCAN with 4f frozen), hcp Y (ferromagnetic in r²SCAN, unlike the real metal; the moments lower that metal by about 40 meV per Y atom) and orthorhombic S₈.", "Our list of phases has no other structure of this formula, so none was compared.", "Tb is calculated as trivalent, with its 4f electrons held in the core, so their moment and levels are left out. Its PAW file is pslibrary's, regenerated with an added f projector that was set by agreement with VASP.", "Holding 4f in the core leaves false steps in formation energy from one lanthanide to the next. The energy above the hull mostly cancels these steps. A frozen 4f shell overstates the lanthanides' contraction. In our r²SCAN tests against measured cells, insulators' volumes were typically 2% too large with Pr or Nd and 1 to 2% too small with Dy to Tm, against 0.5% too large with Y, La or Lu.", "The gap in r²SCAN is usually too narrow, but the 4f levels that are left out, above all Pr's and Tb's, can really lie inside a wide gap, and make the real one narrower still."], "caution": "Some of these results are doubtful; see the notes after them.", "values": {"formation_energy_eV_per_atom": -2.145, "energy_above_hull_meV_per_atom": 0, "band_gap_eV": 2.69, "density_g_per_cm3": 3.54, "volume_Å3_per_atom": 22.7, "magnetic_order_without_4f_moments": "none", "dimensions_of_bonding": 3, "is_polar": false, "nearest_neighbours_Å": {"Y–S": 2.75, "Tb–S": 2.76, "Na–S": 2.91}, "neighbours": {"Na1": "6 S at 2.91 Å [NaS₆ octahedron, angles 86 to 94°]", "Na2": "6 S at 2.92 Å [NaS₆ octahedron, angles 86 to 94°]", "Tb": "6 S at 2.76 Å [TbS₆ octahedron]", "Y": "6 S at 2.75 Å [YS₆ octahedron]", "S1": "3 Y at 2.75 Å and 3 Na at 2.92 Å", "S2": "2 Y at 2.75 Å, 1 Tb at 2.76 Å and 3 Na (1 at 2.91 and 2 at 2.92 Å)"}, "shortest_distances_of_other_pairs_Å": {"Na–Na": 3.98, "Tb–Y": 3.98, "Y–Y": 3.98}, "lowest_mixture_of_other_formulas": [{"formula": "NaYS2", "space_group": "R-3m", "share_of_atoms": 0.75, "formation_energy_eV_per_atom": -2.146, "structure_is_from": "the Materials Project"}, {"formula": "NaTbS2", "space_group": "R-3m", "share_of_atoms": 0.25, "formation_energy_eV_per_atom": -2.143, "structure_is_from": "the Materials Project"}], "energy_above_that_mixture_meV_per_atom": 0}, "structure": {"cell": {"a": 7.959, "c": 19.86}, "sites": [["Na", "3a", 0, 0, 0], ["Na", "9e", 0.5, 0, 0], ["Tb", "3b", 0, 0, 0.5], ["Y", "9d", 0.5, 0, 0.5], ["S", "6c", 0, 0, 0.2428], ["S", "18h", 0.1663, 0.8337, 0.0904]], "relaxed_in": "r²SCAN", "before_relaxation": {"source": "a calculated one from the Alexandria database", "space_group": "R-3m", "cell": {"a": 7.986, "c": 20.054}, "sites": [["Na", "3a", 0, 0, 0], ["Na", "9e", 0.5, 0, 0], ["Tb", "3b", 0, 0, 0.5], ["Y", "9d", 0.5, 0, 0.5], ["S", "6c", 0, 0, 0.2423], ["S", "18h", 0.1663, 0.8337, 0.0909]]}}, "notes_on_the_results": {"notes": ["Through its 6 S, Na1 shares edges with 6 Na and 6 Y, and corners with 6 Tb. Through its 6 S, Na2 shares edges with 6 Na, 2 Tb and 4 Y, and corners with 6 Y. Through its 6 S, Tb shares edges with 6 Na and 6 Y, and corners with 6 Na. Through its 6 S, Y shares edges with 6 Na, 2 Tb and 4 Y, and corners with 6 Na.", "No moments survive from a start with parallel spins.", "Whether the band gap is direct is left open, since the calculated cell is nearly 4 copies of a smaller one, whose bands it folds together."]}, "run_times": {"relaxation_and_ground_state": ["The learned potential PET-OMat, first guess at the structure, which DFT may not use (16 atoms): 7 s on 4 vCPUs (AMD EPYC).", "Our DFT code, r²SCAN single point, 2 runs (16 atoms): 19 s (5×5×5 k-mesh) and 22 s (3×3×3 k-mesh, spin-polarised) on 4 vCPUs (Intel Xeon).", "Our DFT code, r²SCAN relaxation (16 atoms, 3×3×3 k-mesh, 6 steps): 16 s on 4 vCPUs (Intel Xeon).", "Our DFT code, r²SCAN single point with band energies (16 atoms, 3×3×3 k-mesh, bands at 39 k-points): 8 s on 16 vCPUs (Intel Xeon).", "Our DFT code, r²SCAN single point with band energies (16 atoms, 3×3×3 k-mesh, bands at 11 k-points): 11 s on 4 vCPUs (Intel Xeon).", "Together these used 7.1 vCPU-minutes."]}}